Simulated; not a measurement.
{"material": "amorphous SiO₂/largely crystalline HfO₂ with an oxide layer of Sr, at 3.6×10¹⁴ cations/cm²", "family": "thinner and thicker dipole layers between amorphous silica and largely crystalline hafnia", "design": {"dopant": "Sr", "codopant": null, "share": 50, "cations": 4}, "added_cations_1e14_per_cm2": {"Sr": 3.63}, "method": "Learned potentials made this structure. NEP89 quenched the two films, and PET-MAD relaxed them, and then, with every mass set to 25 u, melted the middle of the stack at 5000 K, held it at 3200 K for 4.5 ps, cooled it to 1400 K in 9 ps and then to 100 K, and relaxed it. r²SCAN at 500 eV (PAW, Γ point, dipole correction) then relaxed it for up to 12 steps, towards 0.12 eV/Å. Atoms tagged 0 stayed where the potentials put them, and those tagged 2 moved as one body. The undoped stacks' and crystalline oxides' values were calculated beforehand in the DFT code, with the same PAW files. A threshold shift is the vacuum step of a blank, which is the same stack with a layer of HfO₂, less this stack's. The blank's layer has as many cations as this one. What HSE06 adds to the blank is taken from a blank with eight. No cell was tested for whether bonds still join the silica to the hafnia.", "check_against_measurements": "At this dose the method failed its check. With La, Al and Y, mean shifts from the blank were 0.165 V off, where predicting no shift gives 0.166, though the three came out in the measured order. From the stack with no layer, which wasn't the check's zero, they were 0.05 V off. The measured values were interpolated or scaled from other doses, and the other elements and quantities are unchecked at this one. Measured with Sr alone, in other stacks: the most negative of five caps of unknown dose (Kirsch et al., Applied Physics Letters, 2008), whose shifts were 0.25 to 0.6 V in size (Sivasubramani et al., VLSI Symposium 2007).", "limits": "There is no silicon channel, gate metal or fixed charge, and the layer was put at the interface by hand. The potentials have no explicit long-range electrostatics. PET-MAD's energies favour large dipoles more than r²SCAN's do, so it probably exaggerates differences between layers. The slab's free faces can set its gap. The melt's height is fixed by an assumed volume for each oxide, which the added thickness mostly repeats.", "note": "This is one small glass. Its step scatters from glass to glass by 0.6 to 1.2 V, depending on the layer, so only the mean of many is a prediction. A state's shares are as the DFT code divides it among the atoms, and another division would give other shares.", "zero_of_the_shifts": "The blank only adds HfO₂ to HfO₂, which should shift nothing, yet its vacuum step lies 0.21 ± 0.05 V from that of the stack with no layer, for an unknown cause. So the zero of these shifts is unsure by about that much, and those from the blank were mostly more negative than the measured ones.", "threshold_shift_of_all_cells_V": {"mean": -0.639, "standard_error": 0.076, "cells": 128, "mean_from_the_stack_with_no_layer": -0.425}, "r2SCAN": {"vacuum_step_hafnia_less_silica_eV": -1.839, "slab_gap_eV": 3.59, "highest_filled_state_shares": {"O": 0.94, "Si": 0.05, "Hf": 0.0, "Sr": 0.01}, "lowest_empty_state_shares": {"O": 0.4, "Si": 0.0, "Hf": 0.6, "Sr": 0.0}, "threshold_shift_V": 0.437, "largest_force_left_eV_per_angstrom": 0.885, "dopants": {"Sr": {"effective_coordination_number": 5.67, "oxygen_bond_angstrom": 2.568, "share_of_its_oxygens_on_Si": 0.59, "share_of_its_oxygens_on_Hf": 0.53}}, "Si_O_Si_bridges": 45, "oxygens_on_one_Si": 6, "O_O_bonds": 0}, "structure_from_the_learned_potentials": {"cell_angstrom": [10.5, 10.5, 28.0], "elements": "O O O Si O Si Si Si Si O O O Si O O Si O O Si O Si O O Si O Si O Si O Si O O O O O Si O O Si O Si O O O O O O Si O O O O O O O Si O Si Si Si Si O Si O O O O O Si O O O O Hf O Hf Hf O O O O O O O O O Hf Hf O O O Hf O Hf O O O O Hf O Hf O O O Hf O Hf Hf O O O O Hf Hf Hf O Hf Hf O Hf O O O Hf Hf Hf O O O Hf O Hf O O O O O O O O Hf O O O O O Sr O Sr Sr O Sr", "tags": "10100111100101111100001100001000111111010101001000010001111010110101010022122122122221112121112222212211211121221221111211112212122111212111122211111111", "positions_angstrom": [[2.316, 4.957, 10.666], [8.64, 5.703, 7.727], [2.12, 9.735, 9.376], [5.654, 4.928, 6.918], [6.681, 10.021, 9.027], [5.515, 2.012, 9.464], [9.475, 4.452, 11.125], [2.88, 6.064, 11.735], [1.374, 4.678, 9.413], [6.353, 4.644, 8.364], [8.553, 8.902, 7.609], [0.934, 2.755, 12.431], [1.719, 0.686, 8.708], [7.044, 2.237, 10.013], [9.642, 5.585, 12.208], [9.095, 10.401, 11.545], [4.848, 0.742, 10.25], [0.05, 0.322, 12.001], [2.967, 1.622, 6.139], [2.766, 3.223, 5.828], [8.082, 9.222, 9.106], [2.188, 3.916, 8.197], [7.817, 7.892, 10.039], [1.261, 1.424, 11.674], [8.873, 7.211, 5.58], [7.969, 4.474, 8.574], [9.904, 9.843, 5.568], [2.728, 4.519, 6.782], [8.785, 3.201, 11.985], [0.227, 0.651, 6.109], [0.451, 7.987, 6.95], [4.494, 1.259, 5.646], [6.224, 3.24, 12.259], [9.096, 10.187, 9.937], [8.195, 4.749, 10.128], [2.988, 8.366, 9.502], [1.441, 1.563, 10.037], [6.148, 9.261, 11.522], [8.563, 2.838, 6.186], [2.585, 0.686, 12.355], [8.208, 5.837, 6.156], [4.634, 3.213, 10.164], [2.876, 1.287, 7.733], [3.8, 2.903, 12.848], [8.455, 3.114, 7.8], [5.592, 3.574, 6.052], [2.123, 6.334, 13.086], [9.53, 8.482, 6.396], [0.432, 0.506, 7.725], [6.58, 5.996, 6.109], [1.726, 0.815, 5.447], [2.82, 7.472, 10.839], [4.114, 5.325, 7.043], [0.811, 6.047, 8.736], [7.326, 1.817, 5.771], [7.374, 8.122, 11.604], [4.457, 0.824, 14.464], [3.261, 1.543, 13.569], [5.515, 9.785, 10.112], [1.43, 6.865, 7.484], [4.66, 3.688, 11.738], [1.761, 5.754, 6.333], [7.457, 2.396, 11.561], [0.059, 3.959, 10.02], [8.563, 4.352, 5.501], [4.403, 5.286, 11.932], [5.712, 1.647, 7.885], [4.555, 8.712, 9.466], [5.797, 2.002, 6.314], [8.666, 8.992, 12.26], [2.737, 7.598, 8.114], [9.898, 2.016, 5.805], [8.309, 3.032, 20.74], [9.782, 10.032, 22.124], [2.216, 1.714, 14.829], [9.784, 3.032, 22.124], [1.945, 8.281, 21.021], [6.977, 8.309, 18.868], [0.578, 4.78, 22.492], [3.058, 6.531, 20.736], [8.298, 1.336, 15.001], [5.779, 6.533, 20.543], [8.637, 1.283, 22.553], [3.386, 4.782, 22.551], [8.307, 6.535, 20.74], [4.462, 4.735, 18.628], [5.455, 2.932, 18.372], [3.166, 8.175, 17.237], [0.578, 8.282, 22.495], [7.281, 6.512, 17.01], [5.778, 10.032, 20.543], [5.609, 9.96, 18.388], [4.331, 6.48, 16.792], [0.568, 6.53, 18.449], [0.532, 3.031, 20.536], [5.826, 1.281, 22.5], [3.06, 3.032, 20.736], [8.638, 8.284, 22.553], [4.532, 3.03, 22.126], [4.38, 1.111, 18.264], [7.195, 1.283, 21.028], [3.385, 1.282, 22.55], [4.024, 3.02, 16.744], [1.942, 9.969, 16.849], [7.197, 4.783, 21.026], [8.944, 4.805, 15.338], [5.73, 6.468, 18.403], [0.591, 9.986, 18.346], [0.529, 10.03, 20.537], [6.946, 4.753, 18.909], [0.53, 6.532, 20.538], [8.638, 4.784, 22.552], [8.244, 8.431, 17.016], [7.193, 8.283, 21.03], [1.947, 4.78, 21.021], [1.325, 1.343, 18.8], [3.068, 4.786, 17.154], [3.445, 0.968, 16.318], [9.386, 10.423, 17.496], [4.529, 10.031, 22.127], [1.81, 8.285, 18.889], [6.796, 3.093, 16.858], [1.84, 4.807, 18.903], [8.212, 4.612, 17.13], [1.946, 1.282, 21.02], [9.783, 6.532, 22.124], [9.78, 5.026, 18.354], [5.827, 4.781, 22.497], [1.418, 3.633, 16.686], [4.53, 6.53, 22.127], [5.781, 3.031, 20.542], [8.011, 1.311, 16.882], [9.349, 2.733, 17.402], [6.905, 10.008, 16.77], [3.385, 8.282, 22.549], [4.415, 9.636, 16.587], [0.577, 1.283, 22.492], [6.879, 1.254, 18.846], [1.782, 6.574, 16.842], [9.902, 8.063, 18.087], [0.509, 3.194, 18.357], [3.057, 10.032, 20.737], [8.306, 10.033, 20.74], [5.825, 8.282, 22.502], [6.958, 7.066, 12.652], [7.852, 0.884, 12.058], [7.354, 5.076, 13.605], [4.467, 8.209, 18.727], [10.457, 7.152, 13.734], [10.451, 2.845, 14.584], [8.685, 8.338, 15.179], [6.869, 10.028, 14.174]]}, "structure_after_r2SCAN": {"cell_angstrom": [10.5, 10.5, 28.0], "elements": "O O O Si O Si Si Si Si O O O Si O O Si O O Si O Si O O Si O Si O Si O Si O O O O O Si O O Si O Si O O O O O O Si O O O O O O O Si O Si Si Si Si O Si O O O O O Si O O O O Hf O Hf Hf O O O O O O O O O Hf Hf O O O Hf O Hf O O O O Hf O Hf O O O Hf O Hf Hf O O O O Hf Hf Hf O Hf Hf O Hf O O O Hf Hf Hf O O O Hf O Hf O O O O O O O O Hf O O O O O Sr O Sr Sr O Sr", "tags": "10100111100101111100001100001000111111010101001000010001111010110101010022122122122221112121112222212211211121221221111211112212122111212111122211111111", "positions_angstrom": [[2.332, 4.987, 10.619], [8.64, 5.703, 7.727], [2.078, 9.732, 9.362], [5.654, 4.928, 6.918], [6.681, 10.021, 9.027], [5.565, 2.007, 9.444], [9.584, 4.414, 11.032], [2.949, 6.092, 11.637], [1.387, 4.676, 9.377], [6.353, 4.644, 8.364], [8.553, 8.902, 7.609], [1.042, 2.896, 12.274], [1.719, 0.686, 8.708], [7.105, 2.261, 9.92], [9.949, 5.481, 12.137], [9.143, 10.479, 11.472], [4.952, 0.77, 10.332], [0.114, 0.382, 11.941], [2.967, 1.622, 6.139], [2.766, 3.223, 5.828], [8.082, 9.222, 9.106], [2.188, 3.916, 8.197], [7.876, 7.889, 10.024], [1.334, 1.501, 11.664], [8.873, 7.211, 5.58], [7.969, 4.474, 8.574], [9.904, 9.843, 5.568], [2.728, 4.519, 6.782], [8.885, 3.172, 11.84], [0.227, 0.651, 6.109], [0.451, 7.987, 6.95], [4.494, 1.259, 5.646], [6.324, 3.381, 12.125], [9.119, 10.222, 9.879], [8.258, 4.785, 10.113], [2.965, 8.392, 9.49], [1.529, 1.572, 10.036], [6.172, 9.145, 11.541], [8.563, 2.838, 6.186], [2.662, 0.865, 12.459], [8.208, 5.837, 6.156], [4.72, 3.279, 10.022], [2.876, 1.287, 7.733], [3.809, 3.221, 12.559], [8.455, 3.114, 7.8], [5.592, 3.574, 6.052], [2.228, 6.196, 13.057], [9.53, 8.482, 6.396], [0.432, 0.506, 7.725], [6.58, 5.996, 6.109], [1.726, 0.815, 5.447], [2.709, 7.541, 10.849], [4.114, 5.325, 7.043], [0.811, 6.047, 8.736], [7.326, 1.817, 5.771], [7.456, 8.078, 11.607], [4.839, 1.356, 14.153], [3.465, 1.904, 13.414], [5.55, 9.776, 10.158], [1.43, 6.865, 7.484], [4.819, 3.901, 11.526], [1.761, 5.754, 6.333], [7.519, 2.465, 11.45], [0.089, 3.889, 9.884], [8.563, 4.352, 5.501], [4.525, 5.501, 11.658], [5.712, 1.647, 7.885], [4.523, 8.754, 9.523], [5.797, 2.002, 6.314], [8.725, 9.059, 12.18], [2.737, 7.598, 8.114], [9.898, 2.016, 5.805], [9.256, 3.954, 20.401], [10.73, 10.953, 21.786], [2.699, 2.352, 14.776], [10.731, 3.953, 21.786], [2.892, 9.203, 20.682], [7.916, 9.254, 18.56], [1.526, 5.701, 22.153], [4.005, 7.453, 20.398], [8.664, 2.338, 14.644], [6.726, 7.455, 20.204], [9.584, 2.204, 22.214], [4.333, 5.703, 22.212], [9.254, 7.456, 20.402], [5.396, 5.644, 18.282], [6.363, 3.835, 18.04], [4.111, 9.073, 16.944], [1.525, 9.204, 22.156], [8.232, 7.452, 16.779], [6.725, 10.953, 20.205], [6.517, 10.895, 18.091], [5.31, 7.415, 16.47], [1.527, 7.44, 18.124], [1.479, 3.952, 20.198], [6.774, 2.203, 22.161], [4.008, 3.953, 20.397], [9.585, 9.205, 22.214], [5.479, 3.952, 21.788], [5.271, 2.029, 17.98], [8.143, 2.204, 20.69], [4.332, 2.204, 22.211], [4.929, 3.901, 16.381], [2.853, 10.776, 16.577], [8.144, 5.704, 20.688], [9.702, 5.794, 15.027], [6.674, 7.388, 18.084], [1.477, 10.881, 18.015], [1.476, 10.952, 20.199], [7.875, 5.666, 18.599], [1.477, 7.454, 20.199], [9.586, 5.706, 22.213], [9.168, 9.385, 16.735], [8.141, 9.204, 20.691], [2.895, 5.701, 20.682], [2.268, 2.252, 18.412], [4.021, 5.71, 16.809], [4.183, 1.836, 16.068], [10.309, 11.337, 17.09], [5.476, 10.953, 21.789], [2.754, 9.18, 18.578], [7.685, 4.079, 16.524], [2.793, 5.71, 18.568], [9.137, 5.552, 16.845], [2.893, 2.204, 20.682], [10.73, 7.454, 21.785], [10.74, 5.941, 18.01], [6.774, 5.702, 22.158], [2.366, 4.601, 16.348], [5.477, 7.452, 21.788], [6.729, 3.952, 20.204], [8.884, 2.251, 16.509], [10.281, 3.661, 16.995], [7.813, 10.927, 16.526], [4.332, 9.203, 22.21], [5.348, 10.567, 16.297], [1.525, 2.204, 22.153], [7.807, 2.212, 18.488], [2.759, 7.479, 16.538], [10.871, 8.98, 17.738], [1.438, 4.11, 17.98], [4.004, 10.953, 20.398], [9.254, 10.954, 20.401], [6.773, 9.203, 22.163], [7.39, 6.863, 12.589], [7.875, 0.94, 11.972], [7.866, 4.82, 13.745], [5.404, 9.123, 18.431], [10.509, 7.616, 13.337], [11.579, 4.247, 14.127], [9.372, 9.212, 14.888], [7.164, 10.642, 14.198]]}, "run_times": ["melt and quench of 2 cells with the learned potential PET-MAD, 64 runs (152 atoms): 2,214 to 6,472 s each on 4 vCPUs (AMD EPYC, Intel Xeon).", "r²SCAN relaxation, 128 runs (152 atoms): 79 to 532 s each on 16 vCPUs (AMD EPYC, Intel Xeon).", "HSE06 single point, 4 runs (152 atoms): 392 to 471 s each on 16 vCPUs (AMD EPYC)."]}